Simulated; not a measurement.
{"formula": "Sr3N2", "space_group": "C2/m", "property": "electric field gradients and quadrupole couplings", "method": {"name": "r²SCAN", "program": "dft", "known_error": "In our tests on 74 crystals, 83 quadrupole couplings of various elements lay typically 10% from the measured ones, and within 25% four times in five, though small ones can be far off."}, "notes": ["The gradients are for atoms at rest. Vzz is the tensor's principal value of largest size. A coupling is the size of eQVzz/h, for the isotope's tabulated quadrupole moment Q (Stone, IAEA, INDC(NDS)-0833, 2021). A site's number counts its element's sites in the structure's order.", "The remaining notes are on the crystal's structure and ground state.", "The gap in r²SCAN is typically 20 to 30% too narrow, by our tests."], "caution": "Some of these results are doubtful; see the notes after them.", "values": {"sites": {"Sr1": {"Vzz_1e21_V_per_m2": 1.94, "asymmetry": 0.55, "isotope": "87Sr", "quadrupole_coupling_size_MHz": 14.3, "highest_NQR_line_MHz": 2.32}, "Sr2": {"Vzz_1e21_V_per_m2": 5.99, "asymmetry": 0.63, "isotope": "87Sr", "quadrupole_coupling_size_MHz": 44.1, "highest_NQR_line_MHz": 7.11}, "Sr3": {"Vzz_1e21_V_per_m2": 8.41, "asymmetry": 0.36, "isotope": "87Sr", "quadrupole_coupling_size_MHz": 62.0, "highest_NQR_line_MHz": 10.2}, "Sr4": {"Vzz_1e21_V_per_m2": -5.05, "asymmetry": 0.28, "isotope": "87Sr", "quadrupole_coupling_size_MHz": 37.3, "highest_NQR_line_MHz": 6.17}, "Sr5": {"Vzz_1e21_V_per_m2": 6.71, "asymmetry": 0.4, "isotope": "87Sr", "quadrupole_coupling_size_MHz": 49.5, "highest_NQR_line_MHz": 8.14}, "N1": {"Vzz_1e21_V_per_m2": 0.84, "asymmetry": 0.81, "Vzz_axis": "towards a neighbouring Sr", "isotope": "14N", "quadrupole_coupling_size_MHz": 0.413, "highest_NQR_line_MHz": 0.393}, "N2": {"Vzz_1e21_V_per_m2": 1.62, "asymmetry": 0.58, "Vzz_axis": "towards a neighbouring Sr", "isotope": "14N", "quadrupole_coupling_size_MHz": 0.803, "highest_NQR_line_MHz": 0.718}, "N3": {"Vzz_1e21_V_per_m2": 2.28, "asymmetry": 0.8, "Vzz_axis": "at 81° to its shortest bond (to Sr)", "isotope": "14N", "quadrupole_coupling_size_MHz": 1.13, "highest_NQR_line_MHz": 1.07}}}, "structure": {"cell": {"a": 15.897, "b": 4.059, "c": 10.064, "beta": 100.67}, "sites": [["Sr", "2a", 0, 0, 0], ["Sr", "4i", 0.0273, 0, 0.658], ["Sr", "4i", 0.2913, 0, 0.3815], ["Sr", "4i", 0.3277, 0, 0.0385], ["Sr", "4i", 0.3717, 0, 0.7262], ["N", "4i", 0.1419, 0, 0.4881], ["N", "4i", 0.1802, 0, 0.128], ["N", "4i", 0.4704, 0, 0.1899]], "relaxed_in": "r²SCAN", "starting_structure": "a guess, made by putting other elements into another crystal's structure, and relaxing or resizing it with learned potentials"}, "ground_state": {"method": "r²SCAN", "program": "dft", "energy_above_hull_meV_per_atom": 56, "magnetic_order": "none"}, "notes_on_the_results": {"notes": ["By Löwdin's projections, N1's p orbital along the axis of Vzz holds 1.37 electrons, and the two across it 1.41 each on average; N2's p orbital along the axis of Vzz holds 1.37 electrons, and the two across it 1.42 each on average; N3's p orbital along the axis of Vzz holds 1.35 electrons, and the two across it 1.42 each on average. These counts move charge from anions to cations, so they compare only between sites with like neighbours, and to about 0.03 electron. In our tests an imbalance of under 0.2 electron followed the gradient poorly.", "Where the asymmetry is near 1, Vzz's sign and axis say little.", "The remaining notes are on the crystal's structure and ground state.", "Another structure of this formula, one from the Materials Project in space group Ia-3, lies 35 meV per atom below the crystal."]}, "run_times": {"this_property": ["r²SCAN single point with electric field gradients (15 atoms, 120 k-points): 8 s on 16 vCPUs (Intel Xeon).", "r²SCAN single point (15 atoms, 120 k-points): 13 s on 16 vCPUs (Intel Xeon).", "Together these used 5.6 vCPU-minutes."]}}